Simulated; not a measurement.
{"formula": "Ba8Sr6Ir", "space_group": "R-3", "property": "orbital make-up of the electronic states", "method": {"name": "r²SCAN, with Löwdin's projections of the states", "program": "our DFT code", "known_error": "In our tests on 61 crystals, our DFT code and VASP agreed within 0.05 eV on a centre and 1 point on a share nine times in ten, but another choice of orbitals often changes a share by 10 to 60% of itself, and typically moves a centre by 0.1 eV, or by 0.3 for an early metal's d and 0.7 for a metal's p."}, "notes": ["Our DFT code projects the states on free atoms' orbitals, made orthogonal by Löwdin's method, and our own script averages over energy, so counts and shares are approximate.", "The values leave out spin–orbit coupling.", "The remaining notes are on the crystal's structure and ground state.", "r²SCAN can give a metal moments that are too large, or that the real one lacks, and can choose the wrong order."], "caution": "Some of these results are doubtful; see the notes after them.", "values": {"filled_shells": null, "shares_at_the_fermi_level_percent": null}, "structure": {"cell": {"a": 11.827, "c": 21.984}, "sites": [["Ba", "6c", 0, 0, 0.2554], ["Ba", "18f", 0.046, 0.2296, 0.9205], ["Sr", "18f", 0.0575, 0.2368, 0.4194], ["Ir", "3a", 0, 0, 0]], "relaxed_in": "r²SCAN", "starting_structure": "a calculated one from the Alexandria database"}, "ground_state": {"method": "r²SCAN", "program": "our DFT code", "energy_above_hull_meV_per_atom": 2, "magnetic_order": "ferromagnetic", "kind_of_order_is_decided_in_this_method": false}, "notes_on_the_results": {"notes": ["A run for this analysis departs from the ground state's: a moment differs by 1.00 μB. So one of the two isn't converged, or they are in different states. For that reason its figures, which follow, don't count as the crystal's values. Filled states per atom, of the shells that this analysis covers, with their centre, and in brackets their mean energies around the 10% and the 90% mark: Ba 5p, 6.0 electrons at −14.47 eV (−14.90 to −14.23); Ir 5d, 8.9 electrons at −2.11 eV (−2.24 to −1.78). Energies are from the Fermi level, and states are counted down to −12 eV, or −17 for Ba 5p. A shell may have gaps between its marks, and a little weight in a distant band can pull either one far out.", "A run for this analysis departs from the ground state's: a moment differs by 1.00 μB. So one of the two isn't converged, or they are in different states. For that reason its figures, which follow, don't count as the crystal's values. States at the Fermi level, per eV and per atom of each element: Ba 5d 0.762, Sr 4d 0.756 and Ir 5d 0.102. So the states there are 47% Ba 5d, 35% Sr 4d, 1% Ir 5d and 18% in other orbitals. The d shells of Ba and Sr are wide enough to take in part of their neighbours' states, so their shares can be too high. All the states, of both spins, per eV and atom: 0.867 at the Fermi level. Below it they average 1.103 over 0.3 eV and 0.837 over 1.5 eV, and above it 1.153 and 1.809. Within 1.5 eV of the Fermi level, and averaged over about 0.1 eV, that density is highest (2.41) at +0.55 eV. It is lowest (0.46) at −1.35 eV."]}, "run_times": {"this_property": ["Our DFT code, r²SCAN single point with density of states, 8 runs (15 atoms, 7×7×7 k-mesh for the density of states, spin-polarised): from 5.0 min (4×4×4 k-mesh) to 13 min (6×6×6 k-mesh) on 16 vCPUs (AMD EPYC), summing to 65 min.", "Of these, the runs added for the analysis of the shells (methods run: r²SCAN) used 8.1 vCPU-hours.", "Of these, the runs added for the analysis of the Fermi level (methods run: r²SCAN) used 9.3 vCPU-hours.", "A calculation may also rest on runs that weren't added for it."]}}